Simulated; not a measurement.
{"formula": "BiNiRhO6", "space_group": "P4_2nm", "property": "magnetic ground state among collinear orders", "method": {"name": "r²SCAN+U (U = 2.4 eV on Ni)", "program": "dft", "known_error": "On oxides and halides with a U in our tests, it told rightly whether a magnet has a net moment or is an antiferromagnet in 158 of 184, missed measured ordered moments by 0.3 μB on average, and gave an order to 10 of 11 that really have none. Its competing phases and elements may have used one too. Put on one zero, their energies agreed within 0.13 meV per atom in nine of ten, but about one magnetic run in fifty ended in another state."}, "notes": ["The moments are spins alone, and a site's is that within a sphere whose radius is about 0.4 of its atom's shortest bond. That holds only a third to three quarters of a 4d or 5d ion's spin.", "A label such as O1 counts that element's sites, in the structure's order.", "The values with spin–orbit coupling rest on a further run, with no atom moved and the spins started along c. All the others leave it out.", "The magnetic orders were compared without spin–orbit coupling, which is strong on Rh, and can change which is lowest."], "caution": "Some of these results are doubtful; see the notes after them.", "values": {"magnetic_order": "antiferromagnetic", "kind_of_order_is_decided_in_this_method": true, "net_moment_μB_per_formula_unit": 0.0, "site_moments_μB": {"Ni": [1.65, -1.65], "Rh": [0.82, -0.82], "O1": [0.08, -0.08], "O2": [0.13, -0.13], "O3": [0.1, -0.1]}, "with_spin_orbit": {"sizes_of_spin_moments_μB": {"Ni": 1.65, "Rh": 0.81}}, "without_it_on_the_same_k_points": {"sizes_of_spin_moments_μB": {"Ni": 1.65, "Rh": 0.82}}, "list_of_orders": [{"order": "the ground state's order (spins opposed in none of the Ni–Rh pairs at 3.19 Å, half at 3.65 Å, all of the Ni–Ni pairs at 4.67 Å and all of the Ni–Rh pairs at 6.30 Å)", "energy_meV_per_magnetic_atom": -22}, {"order": "spins opposed in none of the Ni–Rh pairs at 3.19 Å, half at 3.65 Å, half of the Ni–Ni pairs at 4.67 Å and none of the Ni–Rh pairs at 6.30 Å", "energy_meV_per_magnetic_atom": -6.5}, {"order": "spins opposed in none of the Ni–Rh pairs at 3.19 Å, half at 3.65 Å, half of the Ni–Ni pairs at 4.67 Å and all of the Ni–Rh pairs at 6.30 Å", "energy_meV_per_magnetic_atom": -5.6}, {"order": "spins opposed in all of the Ni–Rh pairs at 3.19 Å, half at 3.65 Å, all of the Ni–Ni pairs at 4.67 Å and none of the Ni–Rh pairs at 6.30 Å", "energy_meV_per_magnetic_atom": -5.1}, {"order": "parallel spins", "energy_meV_per_magnetic_atom": 0}, {"order": "Ni opposed to Rh (spins opposed in all of the Ni–Rh pairs at 3.19 Å, all at 3.65 Å, none of the Ni–Ni pairs at 4.67 Å and all of the Ni–Rh pairs at 6.30 Å)", "energy_meV_per_magnetic_atom": 22}]}, "structure": {"cell": {"a": 4.659, "c": 9.504}, "sites": [["Bi", "2a", 0, 0, 0], ["Ni", "2a", 0, 0, 0.3312], ["Rh", "2a", 0, 0, 0.6675], ["O", "4c", 0.1818, 0.1818, 0.5024], ["O", "4c", 0.1952, 0.1952, 0.8199], ["O", "4c", 0.207, 0.207, 0.1712]], "relaxed_in": "r²SCAN+U (U = 2.4 eV on Ni)", "starting_structure": "a calculated one from the Alexandria database"}, "ground_state": {"method": "r²SCAN+U", "program": "dft", "energy_above_hull_meV_per_atom": 55}, "notes_on_the_results": {"notes": ["By their coarse meshes of k-points, the list's energies can be several meV off.", "Spins are parallel out to 3.20 Å, and opposed in half of the Ni–Rh pairs at 3.64 Å and in all of the Ni–Ni pairs at 4.66 Å.", "This is the lowest state found from 16 collinear starts. The list's distances and energies, per Ni or Rh atom, are from rougher runs with fewer k-points, on the structure relaxed from parallel spins. With the two compared states relaxed and with the full k-points, this state lies 25 meV per Ni or Rh atom below parallel spins. The list leaves out further states, from +0.2 up. In the list, the states at 0 and +22 are metals.", "The electrons with a U may settle in several states, and this is the lowest that a search found in this cell.", "The ground state's band edges weren't searched for again with spin–orbit coupling, so its gap with that may be too wide.", "The crystal has moments on Rh, which has no U, and in our tests on such compounds the gap in r²SCAN+U was typically a third of HSE06's."]}}